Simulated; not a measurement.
{"formula": "CsLi2TeCl", "space_group": "I4mm", "property": "electric field gradients and quadrupole couplings", "method": {"name": "r²SCAN+rVV10", "program": "dft", "known_error": "In our tests on 74 crystals, 83 quadrupole couplings of various elements lay typically 10% from the measured ones, and within 25% four times in five, though small ones can be far off."}, "notes": ["The gradients are for atoms at rest. Vzz is the tensor's principal value of largest size. A coupling is the size of eQVzz/h, for the isotope's tabulated quadrupole moment Q (Stone, IAEA, INDC(NDS)-0833, 2021).", "Spin–orbit coupling is left out, which can move the gradients at and beside Te. In our tests it moved some heavy elements' by next to nothing, and Bi's in Bi₂Se₃ by over half.", "The remaining notes are on the crystal's structure and ground state.", "The gap in r²SCAN+rVV10 is typically 20 to 30% too narrow, by our tests.", "With spin–orbit coupling a gap in r²SCAN+rVV10 is usually too narrow, so it needn't be nearer the real one than the gap without."], "values": {"sites": {"Cs": {"Vzz_1e21_V_per_m2": 0.038, "asymmetry": 0.0, "isotope": "133Cs", "quadrupole_coupling_size_MHz": 0.0031, "highest_NQR_line_MHz": 0.0007}, "Li": {"Vzz_1e21_V_per_m2": -0.145, "asymmetry": 0.0, "isotope": "7Li", "quadrupole_coupling_size_MHz": 0.141, "highest_NQR_line_MHz": 0.07}, "Te": {"Vzz_1e21_V_per_m2": 5.95, "asymmetry": 0.0}, "Cl": {"Vzz_1e21_V_per_m2": -3.24, "asymmetry": 0.0, "Vzz_axis": "along c", "isotope": "35Cl", "quadrupole_coupling_size_MHz": 6.4, "highest_NQR_line_MHz": 3.2}}}, "structure": {"cell": {"a": 4.517, "c": 13.958}, "sites": [["Cs", "2a", 0, 0, 0], ["Li", "4b", 0, 0.5, 0.2549], ["Te", "2a", 0, 0, 0.6533], ["Cl", "2a", 0, 0, 0.3465]], "relaxed_in": "r²SCAN+rVV10", "starting_structure": "a calculated one from the Alexandria database"}, "ground_state": {"method": "r²SCAN+rVV10", "program": "dft", "energy_above_hull_meV_per_atom": 50, "magnetic_order": "none"}, "notes_on_the_results": {"notes": ["By Löwdin's projections, Cl's p orbital along the axis of Vzz holds 1.91 electrons, and the two across it 1.88 each on average. These counts move charge from anions to cations, so they compare only between sites with like neighbours, and to about 0.03 electron. In our tests an imbalance of under 0.2 electron followed the gradient poorly."]}, "run_times": {"this_property": ["r²SCAN+rVV10 single point with electric field gradients (5 atoms, 256 k-points): 15 s on 4 vCPUs (Intel Xeon).", "r²SCAN+rVV10 single point (5 atoms, 256 k-points): 16 s on 4 vCPUs (Intel Xeon).", "Together these used 2.1 vCPU-minutes."]}}